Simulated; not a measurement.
{"formula": "Cs3Rb2NaBr6", "space_group": "C2/m", "property": "relaxed structure and formation energy", "method": {"name": "r²SCAN+rVV10", "program": "dft"}, "notes": ["A learned potential took the relaxation's first steps, and DFT finished it. No distortion of lower symmetry was looked for, except any that an order of spins or orbitals brings, so the crystal may be unstable against one.", "The hull is built from a list of measured and predicted phases of these elements, in the same method. Most of those were relaxed by a learned potential and then loosely by DFT, which in a few left the potential's cell as it was.", "A label such as Cs1 counts that element's sites, in the structure's order.", "The formation energy is relative to bcc Cs, bcc Rb, bcc Na and solid Br₂.", "Our list of phases has no other structure of this formula, so none was compared.", "The gap of a halide in r²SCAN+rVV10 is typically 25 to 35% too narrow, by our tests."], "values": {"formation_energy_eV_per_atom": -1.942, "energy_above_hull_meV_per_atom": 49, "cohesive_energy_eV_per_atom": 3.11, "band_gap_eV": 4.72, "gap_is_direct": true, "least_direct_gap_eV": 4.72, "density_g_per_cm3": 3.65, "volume_Å3_per_atom": 40.6, "magnetic_order": "none", "dimensions_of_bonding": 3, "is_polar": false, "nearest_neighbours_Å": {"Na–Br": 3.11, "Rb–Br": 3.39, "Cs–Br": 3.52}, "neighbours": {"Cs1": "6 Br (4 at 3.52 and 2 at 3.70 Å) [CsBr₆ octahedron, angles 79 to 101°]", "Cs2": "6 Br (2 at 3.53, 2 at 3.55 and 2 at 3.68 Å) [CsBr₆ octahedron, angles 79 to 98°]", "Rb": "6 Br (2 at 3.39 and 4 at 3.40 Å) [RbBr₆ octahedron, angles 79 to 95°]", "Na": "6 Br (4 at 3.11 and 2 at 3.18 Å) [NaBr₆ octahedron]", "Br1": "1 Na at 3.18 Å, 2 Rb at 3.40 Å and 3 Cs (2 at 3.55 and 1 at 3.70 Å)", "Br2": "1 Na at 3.11 Å, 2 Rb at 3.39 and 3.40 Å and 3 Cs (1 at 3.52, 1 at 3.53 and 1 at 3.68 Å)"}, "lowest_mixture_of_other_formulas": [{"formula": "CsBr", "space_group": "Pm-3m", "share_of_atoms": 0.5, "formation_energy_eV_per_atom": -2.06, "structure_is_from": "the Materials Project"}, {"formula": "RbBr", "space_group": "Pm-3m", "share_of_atoms": 0.333, "formation_energy_eV_per_atom": -1.985, "structure_is_from": "the Materials Project"}, {"formula": "NaBr", "space_group": "Fm-3m", "share_of_atoms": 0.167, "formation_energy_eV_per_atom": -1.8, "structure_is_from": "the Materials Project"}], "energy_above_that_mixture_meV_per_atom": 49}, "structure": {"cell": {"a": 8.39, "b": 14.461, "c": 8.504, "beta": 109.2}, "sites": [["Cs", "2a", 0, 0, 0], ["Cs", "4g", 0, 0.3252, 0], ["Rb", "4h", 0, 0.1645, 0.5], ["Na", "2d", 0, 0.5, 0.5], ["Br", "4i", 0.2663, 0, 0.7285], ["Br", "8j", 0.226, 0.3456, 0.7173]], "relaxed_in": "r²SCAN+rVV10", "before_relaxation": {"source": "a calculated one from the Alexandria database", "space_group": "C2/m", "cell": {"a": 8.626, "b": 14.938, "c": 8.631, "beta": 109.56}, "sites": [["Cs", "2a", 0, 0, 0], ["Cs", "4g", 0, 0.3296, 0], ["Rb", "4h", 0, 0.1658, 0.5], ["Na", "2d", 0, 0.5, 0.5], ["Br", "4i", 0.2646, 0, 0.725], ["Br", "8j", 0.2298, 0.3441, 0.7227]]}}, "notes_on_the_results": {"notes": ["The RbBr in the mixture lies 3 meV per atom below its usual form, which is in space group Fm-3m (COD 9009737).", "No moments survive from a start with parallel spins.", "The band gap is direct, at Γ."], "on_the_method": {"known_error": "On compounds with a large volume per atom in our tests, it missed measured formation enthalpies by 0.06 eV per atom and volumes by 1.7% on average. Its competing phases and elements may have used any of our builds. Put on one zero, their energies agreed within 0.13 meV per atom in nine of ten, but about one magnetic run in fifty ended in another state."}}, "run_times": {"relaxation_and_ground_state": ["The learned potential PET-MAD, first guess at the structure, which DFT may not use (12 atoms): 8 s on 4 vCPUs (AMD EPYC).", "r²SCAN+rVV10 single point (12 atoms, 3×3×3 k-mesh, spin-polarised): 20 s on 4 vCPUs (Intel Xeon).", "r²SCAN+rVV10 relaxation, 2 runs (12 atoms): 8 s (3×3×3 k-mesh, 6 steps) and 11 s (84 k-points, 2 steps) on 16 vCPUs.", "r²SCAN+rVV10 single point with band energies (12 atoms, 3×3×3 k-mesh, bands at 75 k-points): 10 s on 16 vCPUs (Intel Xeon).", "r²SCAN+rVV10 single point with band energies (12 atoms, 3×3×3 k-mesh, bands at 5 k-points): 15 s on 4 vCPUs (Intel Xeon).", "Together these used 11 vCPU-minutes."]}}